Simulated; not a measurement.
{"formula": "Ge", "space_group": "Fd-3m", "property": "the elastic constants, and the bulk, shear and Young's moduli", "method": {"name": "small strains, starting from the crystal as relaxed in RPBE", "program": "our DFT code", "run_in": "RPBE", "as_run": ["Our DFT code strained the relaxed crystal, in RPBE."], "in_general": "The cell is strained slightly along each independent direction, its atoms are relaxed, and the elastic constants are read from the stresses, in the ground state's own method and magnetic order. The moduli are Hill's means for a dense polycrystal at 0 K. They say how a perfect crystal gives at first, and nothing of when it yields or breaks. Our DFT code, VASP or ABINIT gives the forces and stresses, and our own scripts fit the constants to them. Outside our DFT code they also relax the atoms, and they correct VASP's stress for its cutoff."}, "notes": ["Our DFT code strained the relaxed crystal, in RPBE."], "structure": {"origin_choice": 2, "cell": {"a": 5.816}, "sites": [["Ge", "8a", 0.125, 0.125, 0.125]], "relaxed_in": "RPBE", "starting_structure": "a measured one from the Crystallography Open Database"}, "values": {"bulk_modulus_in_GPa": 54, "shear_modulus_in_GPa": 44, "Young's_modulus_in_GPa": 104}, "notes_on_the_results": {"notes": ["Elastic constants in GPa (atoms relaxed under strains of about 2%): C₁₁ = 98.0, C₁₂ = 32.2, C₄₄ = 53.4.", "A polycrystal, by Hill's mean: bulk modulus 54.2 GPa, shear modulus 44.0 GPa, Young's modulus 104 GPa, Poisson's ratio 0.18."]}, "run_times": {"this_calculation": ["Our DFT code, RPBE relaxation in a fixed cell for the elastic constants, 2 runs (2 atoms, 20×20×20 k-mesh, 3 steps): 9 to 28 s each on 16 vCPUs (Intel Xeon)."]}}